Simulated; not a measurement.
{"formula": "TiCo", "space_group": "Pm-3m", "property": "core-level shift in X-ray photoemission", "of": {"line": "Co 2p", "reference": "CoTe₂, in space group 164"}, "method": {"name": "r²SCAN without spin–orbit coupling, with a core electron lifted to the Fermi level on one atom in a supercell of 32 atoms, and the valence electrons relaxed (ΔSCF). Our own script subtracts the reference crystal's result", "program": "VASP 6.6.1", "known_error": "Our only tests on magnets were ten lines of Fe, Co, Ni, NiO, Co₃Sn₂S₂, CuBi₂O₄ and VN (to which r²SCAN gives moments), of which divalent Cu's lay 1.5 eV below the measured one, and the others from 0.7 below to 0.4 above, while in ionic oxides without moments most lines were about 1 eV too high."}, "notes": ["A positive shift is a higher binding energy than the reference's. The initial-state part is from the level's depth in the ground state, and the screening part is positive where the hole is screened less well than in the reference. Satellites, vibrations and surfaces are left out.", "The level's depth is from the crystal's own cell, and the screening part from two runs of the supercell with the same settings, with the hole and without. There the hole's atom is a species of its own, and the others may have softer PAW files.", "The reference was calculated at its structure as relaxed in r²SCAN+rVV10.", "The remaining notes are on the crystal's structure and ground state.", "r²SCAN can give a metal moments that are too large, or that the real one lacks, and can choose the wrong order."], "caution": "Some of these results are doubtful; see the notes after them.", "structure": {"cell": {"a": 2.988}, "sites": [["Ti", "1a", 0, 0, 0], ["Co", "1b", 0.5, 0.5, 0.5]], "relaxed_in": "r²SCAN", "starting_structure": "a calculated one from the Materials Project"}, "values": {"binding_energy_from_the_fermi_level_eV": 778.74, "binding_energy_shift_eV": 0.68, "initial_state_part_eV": 0.91, "screening_part_eV": -0.23, "counted_from": "the Fermi level", "reference_counted_from": "the Fermi level"}, "ground_state": {"method": "r²SCAN", "program": "our DFT code", "energy_above_hull_meV_per_atom": 0, "magnetic_order": "ferromagnetic"}, "notes_on_the_results": {"notes": ["The spins were started in the crystal's ferromagnetic order. The reference, CoTe₂, is calculated with no moments allowed, so any shift includes what the moments themselves do. The calculated moment on Co, if it is real, would split the line into a multiplet. That is left out, since the level is averaged over both spins, so a spectrum's tallest peak may lie elsewhere. The hole changes its atom's valence moment from 1.4 to 0.5 μB. A real line then has satellites, and this is the energy of its best screened part."]}, "run_times": {"this_property": ["VASP, r²SCAN ground state with its core levels, 2 runs: 38 s (2 atoms, 8,788 k-points, spin-polarised) and 1.9 min (3 atoms, 3,600 k-points) on 16 vCPUs (AMD EPYC).", "VASP, r²SCAN ΔSCF core-level binding energy from a ground state and a core-hole run, 2 runs: 8.3 min (32 atoms, 4×4×4 k-mesh, spin-polarised) and 18 min (54 atoms, 25 k-points) on 16 vCPUs (AMD EPYC).", "Together these used 7.7 vCPU-hours.", "Its runs, timed or not, include those on its reference."]}}